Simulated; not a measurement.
{"formula": "KAgClF", "space_group": "P6_3mc", "property": "spin–orbit splittings at the band edges", "method": {"name": "r²SCAN with spin–orbit coupling", "program": "dft", "known_error": "In our tests on 11 semiconductors with no atom heavier than tellurium, r²SCAN's split-off energies were typically 5% under the measured ones (in Carrier and Wei, arXiv:cond-mat/0403409), while its gaps are usually too narrow, and its spin splittings have had only one test against measurement (Sakano et al., arXiv:1205.3005)."}, "notes": ["The bands, and so the gap, were made self-consistent with spin–orbit coupling, with no atom moved.", "The remaining notes are on the crystal's structure and ground state.", "r²SCAN+rVV10 puts Cu's and Ag's filled d levels too high, so such a compound's gap is typically 1 to 2 eV too narrow, and can close."], "structure": {"cell": {"a": 4.344, "c": 10.921}, "sites": [["K", "2b", "1/3", "2/3", 0], ["Ag", "2a", 0, 0, 0.2486], ["Cl", "2b", "1/3", "2/3", 0.3037], ["F", "2a", 0, 0, 0.0397]], "relaxed_in": "r²SCAN+rVV10", "starting_structure": "a calculated one from the Alexandria database"}, "values": {"r²SCAN_gap_without_the_coupling_eV": 2.46, "r²SCAN_gap_with_the_coupling_eV": 2.36, "valence_top_at": "Γ", "conduction_bottom_at": "Γ", "valence_spin_splitting_meV": 0, "valence_spin_splitting_coefficient_α_eV_Å": "under 0.05", "conduction_spin_splitting_meV": 0, "conduction_spin_splitting_coefficient_α_eV_Å": "under 0.05"}, "ground_state": {"method": "r²SCAN+rVV10", "program": "dft", "energy_above_hull_meV_per_atom": 73, "magnetic_order": "none"}, "notes_on_the_results": {"notes": ["Without the coupling, neither edge is a threefold level that lies clear of the other bands, so no split-off energy is given.", "Spins at the valence edge: the band's two branches lie within 1 meV of each other. Near Γ they have no splitting that is linear in k, or one with a coefficient under 0.05 eV Å. The fit gives about 0.041, which is too small to be resolved here.", "Spins at the conduction edge: the band's two branches lie within 1 meV of each other. Near Γ they have no splitting that is linear in k, or one with a coefficient under 0.05 eV Å."]}, "run_times": {"this_property": ["r²SCAN single point, 2 runs (8 atoms): 10 s (81 k-points) and 18 s (324 k-points) on 4 vCPUs (Intel Xeon).", "r²SCAN single point with band energies, 2 runs (8 atoms, 81 k-points): 10 s (bands at 3 k-points) and 16 s (bands at 48 k-points) on 4 vCPUs (Intel Xeon).", "r²SCAN+SOC single point with band energies (8 atoms, 81 k-points, with a search for the band edges over many further k-points): 19 s on 16 vCPUs (Intel Xeon).", "Together these used 8.7 vCPU-minutes."]}}